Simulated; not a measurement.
{"formula": "Na3U2TiN6", "space_group": "C2/m", "property": "altermagnetism and spin splitting", "method": {"name": "r²SCAN", "program": "dft", "known_error": "Its classing of a given order agreed with a second analysis for all 137 antiferromagnets in our tests, so it is as sure as the calculated order and structure."}, "notes": ["These values belong to the calculated collinear order, which may well not be the real one, and another order would have others.", "The values leave out spin–orbit coupling.", "The remaining notes are on the crystal's structure and ground state.", "A partly filled 5f shell has several states in r²SCAN, and a calculation can end in one that is up to 0.1 eV per atom above the lowest, with another gap and another ranking of the magnetic orders. In our tests, r²SCAN's volumes for metals with moments on uranium ran from 4% too small to 7% too large. In our tests against measurement, r²SCAN bound U₂N₃ too strongly, by 0.12 to 0.15 eV per atom, though it had UN's formation energy right.", "The moments on uranium are the spins alone, without the orbital moment, which opposes the spin and is usually as large or larger. The real moments on uranium, and their order, may be quite different, and in many such metals they vanish.", "The ground state's two gaps alone don't show whether spin–orbit coupling has inverted the bands.", "r²SCAN can give a metal moments that are too large, or that the real one lacks, and can choose the wrong order."], "caution": "The crystal's structure or ground state is in some doubt; see the notes after the results.", "structure": {"cell": {"a": 5.774, "b": 10.011, "c": 5.929, "beta": 108.71}, "sites": [["Na", "2a", 0, 0, 0], ["Na", "4g", 0, 0.3412, 0], ["U", "4h", 0, 0.1668, 0.5], ["Ti", "2d", 0, 0.5, 0.5], ["N", "4i", 0.2361, 0, 0.6862], ["N", "8j", 0.2243, 0.3375, 0.6863]], "relaxed_in": "r²SCAN", "starting_structure": "a calculated one from the Alexandria database"}, "values": {"is_altermagnet": false, "largest_spin_moment_within_a_sphere_μB": 0.44}, "ground_state": {"method": "r²SCAN", "program": "dft", "energy_above_hull_meV_per_atom": 14, "magnetic_order": "antiferromagnetic", "kind_of_order_is_decided_in_this_method": false}, "notes_on_the_results": {"notes": ["In the calculated order, spins are parallel out to 5.78 Å, and opposed in all of the U–U pairs at 5.93 Å and in none at 6.67 Å. The real crystal's pattern can be another.", "It isn't an altermagnet, since a translation takes one spin's atoms to the other's, which makes the two spins' bands the same at every k-point. None of the orders that were searched is one.", "The remaining notes are on the crystal's structure and ground state.", "The magnetic order is undecided, since the lowest states are too close to rank with confidence.", "The ground state's Fermi level lies about 0.3 eV above a gap of about 1.0 eV, with 2 electrons between them for every 24 atoms. DFT can miss strong correlation in the 5f bands of uranium, so the real states at the Fermi level may be quite different."]}}